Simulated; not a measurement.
{"formula": "Sr6InSi2", "space_group": "Immm", "property": "electric field gradients and quadrupole couplings", "method": {"name": "r²SCAN", "program": "dft", "known_error": "In our tests on 74 crystals, none a known magnet or with a U, 83 quadrupole couplings lay typically 10% from the measured ones, but small ones can be far off, and in four salts with nearly degenerate d orbitals Fe's Mössbauer splittings were mostly 1.6 to 3 times too large."}, "notes": ["The gradients are for atoms at rest. Vzz is the tensor's principal value of largest size. A coupling is the size of eQVzz/h, for the isotope's tabulated quadrupole moment Q (Stone, IAEA, INDC(NDS)-0833, 2021). A site's number counts its element's sites in the structure's order.", "Spin–orbit coupling is left out, which can move the gradients at and beside In. In our tests it moved some heavy elements' by next to nothing, and Bi's in Bi₂Se₃ by over half.", "The gradients are those of the magnetic state, whose order, uneven filling of the orbitals or slight distortion can give a site a gradient or an asymmetry that the structure's symmetry forbids. Where it makes a site's atoms differ, the largest is given. An NQR line leaves out the hyperfine field of that order, which would split it."], "caution": "Some of these results are doubtful; see the notes after them.", "values": {"sites": {"Sr1": {"Vzz_1e21_V_per_m2": 6.66, "asymmetry": 1.0, "isotope": "87Sr", "quadrupole_coupling_size_MHz": 49.1, "highest_NQR_line_MHz": 7.48}, "Sr2": {"Vzz_1e21_V_per_m2": -1.15, "asymmetry": 0.9, "isotope": "87Sr", "quadrupole_coupling_size_MHz": 8.51, "highest_NQR_line_MHz": 1.32}, "Sr3": {"Vzz_1e21_V_per_m2": -7.26, "asymmetry": 0.1, "isotope": "87Sr", "quadrupole_coupling_size_MHz": 53.5, "highest_NQR_line_MHz": 8.91}, "In1": {"Vzz_1e21_V_per_m2": 15.3, "asymmetry": 0.4, "Vzz_axis": "along b (towards a neighbouring Si)", "isotope": "115In", "quadrupole_coupling_size_MHz": 286, "highest_NQR_line_MHz": 47.1}, "In2": {"Vzz_1e21_V_per_m2": 1.97, "asymmetry": 0.21, "Vzz_axis": "along c", "isotope": "115In", "quadrupole_coupling_size_MHz": 36.8, "highest_NQR_line_MHz": 6.1}, "Si1": {"Vzz_1e21_V_per_m2": 6.47, "asymmetry": 0.22}, "Si2": {"Vzz_1e21_V_per_m2": 1.11, "asymmetry": 0.37}}}, "structure": {"cell": {"a": 10.576, "b": 10.862, "c": 11.458}, "sites": [["Sr", "8l", 0, 0.1935, 0.2459], ["Sr", "8m", 0.3202, 0, 0.3343], ["Sr", "8n", 0.2788, 0.1794, 0], ["In", "2a", 0, 0, 0], ["In", "2c", 0.5, 0.5, 0], ["Si", "4g", 0, 0.3289, 0], ["Si", "4j", 0.5, 0, 0.1062]], "relaxed_in": "r²SCAN", "starting_structure": "a calculated one from the Alexandria database"}, "ground_state": {"method": "r²SCAN", "program": "dft", "energy_above_hull_meV_per_atom": 54, "magnetic_order": "ferromagnetic"}, "notes_on_the_results": {"notes": ["At In1, a coarser mesh of k-points changes the gradient by 14%.", "At In2, a coarser mesh of k-points changes the gradient by 24%.", "By Löwdin's projections, In1's p orbital along the axis of Vzz holds 0.61 electrons, and the two across it 0.91 each on average; In2's p orbital along the axis of Vzz holds 0.87 electrons, and the two across it 0.93 each on average. These counts move charge from anions to cations, so they compare only between sites with like neighbours, and to about 0.03 electron. In our tests such counts followed large changes of a gradient, but not always those of about 10%.", "At Sr1, Sr2, Sr3, Si1 and Si2, a coarser mesh of k-points may change the gradient by up to a quarter, or by 0.04 × 10²¹ V/m² where it is small.", "Where the asymmetry is near 1, Vzz's sign and axis say little.", "The remaining notes are on the crystal's structure and ground state.", "DFT often gives a metal weak moments that the real one lacks, so this one's may not be real."]}, "run_times": {"this_property": ["r²SCAN single point with electric field gradients, 2 runs (18 atoms, spin-polarised): 90 s (192 k-points) and 1.8 min (288 k-points) on 16 vCPUs (AMD EPYC).", "r²SCAN single point (18 atoms, 192 k-points, spin-polarised): 1.7 min on 16 vCPUs (AMD EPYC).", "Together these used 80 vCPU-minutes."]}}